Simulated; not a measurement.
{"formula": "CrIrPt2", "space_group": "P4/mmm", "property": "plasma frequency and Fermi velocity", "method": {"name": "r²SCAN", "program": "The DFT code and BoltzTraP2 26.3.1", "known_error": "In our tests on 28 metals, its plasma frequencies missed the measured ones by 13% in the median and were mostly too high, most of all in the magnets Fe and FeSn, at 1.7 and 2.6 times the measured."}, "notes": ["BoltzTraP2 interpolated the bands from 2028 irreducible k-points. The sums over the Fermi surface are at 300 K, without spin–orbit coupling. The plasma frequency is Drude's, unscreened. All electrons are taken to have one mean free path λ, which isn't calculated. Correlations that make electrons heavier are left out.", "These are the figures of the magnetic order that is given, and can change much with that order.", "The remaining notes are on the crystal's structure and ground state.", "r²SCAN puts the magnetic metals Cr, Fe and Co too low in energy beside many of their compounds, so one that has been made can seem unstable, most of all where that element is among its competing phases.", "r²SCAN can give a metal moments that are too large, or that the real one lacks, and can choose the wrong order."], "values": {"plasma_frequency_eV": 6.3, "rms_fermi_velocity_1e5_m_per_s": 4.55, "resistivity_times_mean_free_path_1e-16_ohm_m2": 6.25, "lowest_plasma_frequency_eV": 6.1, "highest_plasma_frequency_eV": 6.68, "resistivity_times_mean_free_path_along_best_axis_1e-16_ohm_m2": 5.61, "resistivity_times_mean_free_path_along_worst_axis_1e-16_ohm_m2": 6.62, "spin_polarisation_of_current_percent": 30}, "structure": {"cell": {"a": 3.851, "c": 3.887}, "sites": [["Cr", "1a", 0, 0, 0], ["Ir", "1c", 0.5, 0.5, 0], ["Pt", "2e", 0, 0.5, 0.5]], "relaxed_in": "r²SCAN", "starting_structure": "a calculated one from the Alexandria database"}, "ground_state": {"method": "r²SCAN", "program": "dft", "energy_above_hull_meV_per_atom": 67, "magnetic_order": "ferromagnetic"}, "notes_on_the_results": {"notes": ["The plasma frequency is 6.10 eV in the ab plane and 6.68 along c, with a root mean square of 6.30.", "The resistivity times λ is 6.62 × 10⁻¹⁶ Ω m² in the ab plane and 5.61 along c, with a harmonic mean of 6.25.", "The mean plasma frequency is 5.07 eV for the majority spin and 3.73 eV for the minority spin, which add in squares. In these sums the two spins have 0.81 and 0.24 states per eV and atom, with root-mean-square velocities of 4.18 and 5.61 × 10⁵ m/s. With one relaxation time, the current's spin polarisation is 30%, in favour of the majority spin."]}, "run_times": {"this_property": ["r²SCAN single point with band energies (4 atoms, 3,456 k-points, bands at 128 k-points, spin-polarised): 24 s on 4 vCPUs (AMD EPYC).", "r²SCAN single point with band energies, 8 runs (4 atoms, 3,456 k-points, spin-polarised): from 13 s to 17 s (both of those: bands at 320 k-points) on 16 vCPUs (AMD EPYC), summing to 1.9 min.", "BoltzTraP2, band interpolation and Boltzmann transport, 4 runs (4 atoms): from 17 s (15 bands, 320 irreducible k-points) to 66 s (16 bands, 2,028 irreducible k-points) on 4 vCPUs (AMD EPYC), summing to 2.2 min.", "Together these used 41 vCPU-minutes."]}}